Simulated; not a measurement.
{"formula": "Zr4CuGa", "space_group": "I422", "property": "relaxed structure and formation energy", "method": {"name": "r²SCAN", "program": "dft", "known_error": "On alloys and other crystals with few anions or none in our tests, it missed measured formation enthalpies by 0.05 eV per atom and volumes by 1.5% on average."}, "notes": ["A learned potential took the relaxation's first steps, and DFT finished it. No distortion of lower symmetry was looked for, except any that an order of spins or orbitals brings, so the crystal may be unstable against one.", "The hull is built from a list of measured and predicted phases of these elements, in the same method. Most of those were relaxed by a learned potential and then loosely by DFT, which in a few left the potential's cell as it was.", "In our tests the cohesive energies of 22 transition metals missed by 0.4 eV per atom on average, and a compound carries its elements' errors in proportion.", "The states at the Fermi level are averaged over about 0.1 eV.", "The formation energy is relative to ω-Zr (lower in r²SCAN than its usual form), fcc Cu and α-Ga.", "Our list of phases has no other structure of this formula, so none was compared."], "structure": {"cell": {"a": 6.901, "c": 4.944}, "sites": [["Zr", "8j", 0.3458, 0.8458, 0.25], ["Cu", "2a", 0, 0, 0], ["Ga", "2b", 0, 0, 0.5]], "relaxed_in": "r²SCAN", "before_relaxation": {"source": "a calculated one from the Alexandria database", "space_group": "I422", "cell": {"a": 6.892, "c": 5.022}, "sites": [["Zr", "8j", 0.3457, 0.8457, 0.25], ["Cu", "2a", 0, 0, 0], ["Ga", "2b", 0, 0, 0.5]]}}, "values": {"formation_energy_eV_per_atom": -0.311, "energy_above_hull_meV_per_atom": 18, "cohesive_energy_eV_per_atom": 5.23, "band_gap_eV": 0.0, "states_at_fermi_level_per_eV_per_atom": 0.86, "unenhanced_sommerfeld_coefficient_mJ_per_K2_per_mol_of_atoms": 2.04, "density_g_per_cm3": 7.03, "volume_Å3_per_atom": 19.62, "magnetic_order": "none", "dimensions_of_bonding": 3, "is_polar": false, "nearest_neighbours_Å": {"Cu–Ga": 2.47, "Zr–Cu": 2.89}, "neighbours": {"Zr": "2 Cu at 2.89 Å, 2 Ga at 2.89 Å and 11 Zr (7 at 3.01 to 3.26 and 4 at 3.70 Å)", "Cu": "2 Ga at 2.47 Å (180° apart) and 8 Zr at 2.89 Å", "Ga": "2 Cu at 2.47 Å (180° apart) and 8 Zr at 2.89 Å"}, "lowest_mixture_of_other_formulas": [{"formula": "Zr2Cu", "space_group": "I4/mmm", "share_of_atoms": 0.5, "formation_energy_eV_per_atom": -0.128, "structure_is_from": "the Materials Project"}, {"formula": "Zr2Ga", "space_group": "I4/mcm", "share_of_atoms": 0.5, "formation_energy_eV_per_atom": -0.53, "structure_is_from": "the Materials Project"}], "energy_above_that_mixture_meV_per_atom": 18}, "notes_on_the_results": {"notes": ["No lower state came from starting with parallel or opposed spins."]}, "run_times": {"relaxation_and_ground_state": ["The learned potential PET-MAD, first guess at the structure, which DFT may not use (6 atoms): 15 s on 4 vCPUs (AMD EPYC).", "r²SCAN single point, 17 runs: from 6 s (6 atoms, 7×7×7 k-mesh, light settings) to 3.0 min (6 atoms, 7×7×7 k-mesh, spin-polarised, light settings) on 4 vCPUs, summing to 18 min.", "r²SCAN relaxation (6 atoms, 7×7×7 k-mesh, 5 steps): 35 s on 4 vCPUs (AMD EPYC).", "r²SCAN relaxation (6 atoms, 720 k-points, 5 steps): 28 s on 16 vCPUs (Intel Xeon).", "r²SCAN single point with band energies (6 atoms, 360 k-points, bands at 216 k-points): 48 s on 4 vCPUs (Intel Xeon).", "Together these used 87 vCPU-minutes."]}}